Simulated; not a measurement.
{"formula": "Ti", "space_group": "P6_3/mmc", "property": "barrier to an atom's migration", "of": {"atom": "Ti", "mechanism": "vacancy", "path": "the easiest that leads in all three directions"}, "method": {"name": "r²SCAN in a supercell, on paths from nudged elastic bands in the learned potential PET-MAD", "program": "The DFT code, with UPET 0.3.1 and ASE 3.30 for the paths", "known_error": "For vacancies in eight pure metals in our tests, plain r²SCAN missed measured barriers by 0.12 eV on average."}, "notes": ["The barrier is the least energy, above the lowest form of one isolated vacancy, at which the hops that were found join into one network in three directions. The energy to make the vacancy, its binding to other defects, and zero-point motion are left out.", "The supercell has 48 atoms and repeats every 9.3 Å, with the crystal's lattice held. The vacancy is neutral, since the crystal is a metal.", "The potential's own values and the size corrections come from structures that the learned potential PET-MAD relaxed and DFT didn't. The potential was trained on r²SCAN.", "Each energy has its own size correction, for the strain between the defect and its periodic copies, which the potential finds in a cell of 288 atoms.", "Fixed settings of the search for hops, unless a run says otherwise: BFGS relaxes the defect's forms to 0.015 eV/Å or for 150 steps, whichever comes first. A band starts with 5 to 9 images between its ends, and has springs of 1 eV/Å² and the improved tangent. FIRE moves it to 0.3 eV/Å or for 25 steps, and then, with its top image climbing and looser limits for the others, to 0.04 eV/Å or for 80 steps. A band that passes a resting place is split there. A top image that hasn't settled is then moved on its own, by BFGS. A hop is given up if its ends relax to other places, if over 0.12 eV/Å is left on its top image, or if an atom jumps over 2.2 Å between images. In a larger cell BFGS relaxes each form and saddle to 0.01 eV/Å or for 110 steps, with a saddle kept from moving along its band. Any band still running 120 minutes into the search is stopped, and so is any relaxation at 180 minutes.", "Fixed settings of DFT's correction of a hop: it takes up to 10 quasi-Newton steps, which start from the potential's force constants and move no atom over 0.2 Å. They end once the next is predicted to change the energy by under 0.02 eV, or 0.06 after the last that is allowed, and that change is added. A saddle whose first forces reach 0.15 eV/Å (rms) is also tested by a step off it.", "The remaining notes are on the crystal's structure and ground state.", "A real form can lie above another if it is made at high pressure or temperature. DFT can also misrank two forms, as r²SCAN puts rutile above anatase, and hcp Co above bcc."], "caution": "Some of these results are doubtful; see the notes after them.", "values": {"barrier_in_all_three_directions_eV": 0.66, "hops_calculated_in_DFT": [{"between": "two Ti sites", "length_Å": 2.87, "saddle_above_the_lowest_form_eV": 0.66}], "neighbours_of_the_moving_atom": {"at_the_limiting_saddle": "4 Ti at 2.68 Å", "nearest_other_atom_there": "Ti at 3.23 Å", "nearest_Ti_there_had_they_not_moved": "2.52 Å", "nearest_Ti_when_it_is_on_its_lattice_site": "12 at 2.87 to 2.94 Å"}, "size_correction_in_the_barrier_eV": -0.03, "by_the_learned_potential_alone": {"barrier_in_all_three_directions_eV": 0.62, "energies_along_the_limiting_hop_without_size_correction_eV": [0.0, 0.2, 0.47, 0.65, 0.46, 0.2, 0.0], "limiting_hop_bows_by_Å": 0.0}}, "structure": {"cell": {"a": 2.936, "c": 4.638}, "sites": [["Ti", "2c", "1/3", "2/3", 0.25]], "relaxed_in": "r²SCAN", "starting_structure": "a measured one from the Crystallography Open Database"}, "ground_state": {"method": "r²SCAN", "program": "dft", "energy_above_hull_meV_per_atom": 22, "magnetic_order": "none"}, "notes_on_the_results": {"notes": ["For the vacancy, DFT's energy is that of a structure which the potential relaxed and DFT didn't, since DFT's forces on it were already small.", "On the potential's vacancy and saddle, r²SCAN found forces of 0.10 eV/Å (rms). Relaxing the saddle in r²SCAN moved atoms by up to 0.08 Å. That took 1 step for the saddle.", "The easiest path, which crosses the crystal in the ab plane, takes 0.59 eV, by a calculation that rests partly on structures which only the potential relaxed.", "In the supercell the potential has 0.51 eV for the saddle that limits its own easiest path, and on the same structures, with no atom moved, a second potential, PET-OMat, has 0.48 eV.", "The search follows a limited number of forms and hops, and can miss a lower path. Of 3 candidate hops, 2 were followed to a saddle.", "The remaining notes are on the crystal's structure and ground state.", "The crystal lies 22 meV per atom above another structure of this formula, one from the Materials Project in space group P6/mmm."]}, "run_times": {"this_property": ["The learned potential PET-MAD, relaxations and nudged elastic bands for a vacancy's hops (47 atoms, at least 2 paths, minima and saddles relaxed again with 287 atoms): 50 s on 16 vCPUs (Intel Xeon).", "The learned potential PET-MAD, finite-difference Hessian to precondition DFT's steps, 2 runs (47 atoms): 34 to 41 s each on 4 vCPUs (AMD EPYC).", "r²SCAN single point, 3 runs (47 atoms, 80 k-points): 52 s to 2.5 min each on 16 vCPUs (AMD EPYC), summing to 4.4 min.", "Together these used 89 vCPU-minutes."]}}